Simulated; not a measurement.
{"formula": "RaEuSi4N7", "space_group": "P6_3mc", "property": "magnetic ground state among collinear orders", "method": {"name": "r²SCAN", "program": "dft", "known_error": "On compounds whose moments are Eu's in our tests, it told rightly whether a magnet has a net moment or is an antiferromagnet in 40 of 65, gave a net moment to 25 of the 51 antiferromagnets, and gave moments to all 6 that have no magnetic order."}, "notes": ["The moments are spins alone, and a site's is that within a sphere whose radius is about 0.4 of its atom's shortest bond.", "A label such as N2 counts that element's sites, in the structure's order.", "The values with spin–orbit coupling rest on a further run, with no atom moved and the spins started along c. All the others leave it out.", "Nearly all the compounds of Ra from which the hull is built are copies of like elements' compounds, so a missing competing phase is likelier than usual.", "r²SCAN puts Eu's filled 4f levels too high, which narrows the gap of a compound of divalent Eu or closes it, and its volume can be 5% too small. It also binds trivalent Eu too weakly, by about 0.6 eV for each Eu atom beyond its usual error, in our test against measurement.", "Beside the open 4f shell of trivalent Ce, Eu or Yb, the gap in r²SCAN usually opens at the 4f levels, and was 4 to 8 times too narrow in our tests on five oxides."], "caution": "Some of these results are doubtful; see the notes after them.", "values": {"magnetic_order": "ferromagnetic", "kind_of_order_is_decided_in_this_method": true, "net_moment_μB_per_formula_unit": 6.0, "magnetisation_T": 0.43, "site_moments_μB": {"Eu": 6.0, "N2": -0.03}, "with_spin_orbit": {"sizes_of_spin_moments_μB": {"Eu": 5.96}, "net_spin_moment_μB_per_formula_unit": 5.97}, "without_it_on_the_same_k_points": {"sizes_of_spin_moments_μB": {"Eu": 6.0}, "net_spin_moment_μB_per_formula_unit": 6.0}, "list_of_orders_from_another_structure_or_filling": [{"order": "parallel spins", "energy_meV_per_magnetic_atom": 0}, {"order": "spins opposed in half of the Eu–Eu pairs at 6.12 Å and half at 6.14 Å", "energy_meV_per_magnetic_atom": 1.1}, {"order": "spins opposed in half of the Eu–Eu pairs at 6.12 Å and all at 6.14 Å", "energy_meV_per_magnetic_atom": 1.1}, {"order": "spins opposed in all of the Eu–Eu pairs at 6.12 Å and none at 6.14 Å", "energy_meV_per_magnetic_atom": 2.7}]}, "structure": {"cell": {"a": 6.126, "c": 9.999}, "sites": [["Ra", "2b", "1/3", "2/3", 0], ["Eu", "2b", "1/3", "2/3", 0.3736], ["Si", "2a", 0, 0, 0.454], ["Si", "6c", 0.1747, 0.8253, 0.6838], ["N", "2a", 0, 0, 0.2637], ["N", "6c", 0.1505, 0.8495, 0.5144], ["N", "6c", 0.4856, 0.5144, 0.7343]], "relaxed_in": "r²SCAN", "starting_structure": "a guess, made by putting other elements into another crystal's structure, with its cell estimated from like compounds, by learned potentials and a fit to DFT's volumes"}, "ground_state": {"method": "r²SCAN", "program": "dft", "energy_above_hull_meV_per_atom": 57}, "notes_on_the_results": {"notes": ["By their coarse meshes of k-points, the list's energies can be several meV off.", "The runs in the list of orders had another structure, spin state or filling of the orbitals than the ground state, so their energies don't measure the coupling of its spins.", "Its Eu has a moment of about 6 μB, which marks it as trivalent, or nearly so. The real trivalent ion has no moment in its ground state, since its orbital moment, which is left out here, cancels its spin. r²SCAN also puts its one empty majority-spin 4f level at or just above the Fermi level, which closes any real gap or makes it far too narrow.", "This is the lowest state found from 14 collinear starts. The list's distances and energies, per Eu, are from rougher runs with fewer k-points, on one structure close to the final one. With the two compared states relaxed and with the full k-points, the best other state lies 1.0 meV per Eu higher.", "Parallel spins gain 106 meV per Eu on leaving the crystal's symmetry, under which the electrons share a degenerate level's orbitals equally. That comes from filling some of those orbitals rather than others, together with the distortion, and mostly from the filling if the atoms hardly move.", "Spin–orbit coupling, which the search of orders leaves out, splits an f shell's levels by itself, so the real crystal may gain nothing by distorting.", "A distortion to a lower symmetry strains the crystal by up to 0.4% and shifts atoms by up to 0.02 Å, which is averaged out in the structure that is given."]}}